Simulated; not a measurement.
{"formula": "TiAgB", "space_group": "P-3m1", "property": "relaxed structure and formation energy", "method": {"name": "r²SCAN", "program": "dft", "known_error": "On alloys and other crystals with few anions or none in our tests, it missed measured formation enthalpies by 0.05 eV per atom and volumes by 1.5% on average. Its competing phases and elements may have used any of our builds. Put on one zero, their energies agreed within 0.13 meV per atom in nine of ten, but about one magnetic run in fifty ended in another state."}, "notes": ["A learned potential took the relaxation's first steps, and DFT finished it. No distortion of lower symmetry was looked for, except any that an order of spins or orbitals brings, so the crystal may be unstable against one.", "The hull is built from a list of measured and predicted phases of these elements, in the same method. Most of those were relaxed by a learned potential and then loosely by DFT, which in a few left the potential's cell as it was.", "In our tests the cohesive energies of 22 transition metals missed by 0.4 eV per atom on average, and a compound carries its elements' errors in proportion.", "The states at the Fermi level are averaged over about 0.1 eV.", "The formation energy is relative to ω-Ti (lower in r²SCAN than its usual form), fcc Ag and α-rhombohedral B.", "Our list of phases has no other structure of this formula, so none was compared."], "structure": {"cell": {"a": 3.009, "c": 10.048}, "sites": [["Ti", "2c", 0, 0, 0.1546], ["Ag", "2d", "1/3", "2/3", 0.3831], ["B", "2d", "1/3", "2/3", 0.9989]], "relaxed_in": "r²SCAN", "before_relaxation": {"source": "a calculated one from the Alexandria database", "space_group": "P-3m1", "cell": {"a": 3.019, "c": 10.175}, "sites": [["Ti", "2c", 0, 0, 0.1531], ["Ag", "2d", "1/3", "2/3", 0.3815], ["B", "2d", "1/3", "2/3", 0.9992]]}}, "values": {"formation_energy_eV_per_atom": -0.518, "energy_above_hull_meV_per_atom": 77, "cohesive_energy_eV_per_atom": 5.1, "band_gap_eV": 0.0, "states_at_fermi_level_per_eV_per_atom": 0.44, "unenhanced_sommerfeld_coefficient_mJ_per_K2_per_mol_of_atoms": 1.04, "density_g_per_cm3": 7.02, "volume_Å3_per_atom": 13.13, "magnetic_order": "none", "dimensions_of_bonding": 3, "is_polar": false, "nearest_neighbours_Å": {"B–B": 1.74, "Ti–B": 2.32, "Ti–Ag": 2.88}, "neighbours": {"Ti": "6 B (3 at 2.32 and 3 at 2.34 Å), 3 Ag at 2.88 Å and 7 Ti (6 at 3.01 and 1 at 3.11 Å)", "Ag": "3 Ti at 2.88 Å and 9 Ag (3 at 2.92 and 6 at 3.01 Å) [cuboctahedron]", "B": "3 B at 1.74 Å and 6 Ti (3 at 2.32 and 3 at 2.34 Å)"}, "lowest_mixture_of_other_formulas": [{"formula": "TiB", "space_group": "Pnma", "share_of_atoms": 0.667, "formation_energy_eV_per_atom": -0.893, "structure_is_from": "the Materials Project"}, {"formula": "Ag", "share_of_atoms": 0.333}], "energy_above_that_mixture_meV_per_atom": 77}, "notes_on_the_results": {"notes": ["No lower state came from starting with parallel or opposed spins."]}, "run_times": {"relaxation_and_ground_state": ["The learned potential PET-MAD, first guess at the structure, which DFT may not use (6 atoms): 12 s on 4 vCPUs (AMD EPYC).", "r²SCAN single point, 8 runs: from 8 s (6 atoms, 144 k-points, spin-polarised) to 20 s (6 atoms, 576 k-points, spin-polarised, light settings) on 4 vCPUs (Intel Xeon), summing to 98 s.", "r²SCAN single point, 2 runs (12 atoms, 288 k-points, spin-polarised, light settings): 8 to 13 s each on 16 vCPUs (AMD EPYC).", "r²SCAN relaxation (6 atoms, 576 k-points, 6 steps): 17 s on 4 vCPUs (Intel Xeon).", "r²SCAN single point with band energies (6 atoms, 676 k-points, bands at 351 k-points): 13 s on 4 vCPUs (Intel Xeon).", "Together these used 15 vCPU-minutes."]}}